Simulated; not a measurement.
{"formula": "Sr4Sn4O11", "space_group": "Pm", "property": "spontaneous polarisation and its reversal", "method": {"name": "r²SCAN, by the Berry phase along a path from a relaxed non-polar structure, at 0 K", "program": "The DFT code, with our own scripts for that structure, the path, the branch and the barrier", "known_error": "In our tests on 22 ferroelectric phases, the polarisation at 0 K was typically 28% from the one measured at finite temperature and usually too high, by half or more in all five with barriers under 5 meV per atom. At worst it was 6.6 times the measured one in SrBi₂Ta₂O₉ and 3.5 times in Sn₂P₂S₆, or 1.9 and 2.3 times other published values, which we took up only after seeing those misses. No measurement tests the barrier or the field."}, "notes": ["The polarisation is the change from the reference, a non-polar structure halfway to the reversed crystal, on the one branch that the Berry phase follows over 6 points of a path from there to the crystal, which are interpolated and not relaxed. It is the charge that this route carries, and one that moves other atoms, or turns whole molecules, can give another size or the opposite sign.", "The components add as vectors along the cell's oblique axes, and so aren't projections.", "The reference was relaxed with its symmetry held, and is given with its own axes, origin and order of sites.", "The shifts of the crystal's sites run from the reference to the crystal, and are measured from the mean of the O atoms.", "The reference is the top of the path. Another route could be easier.", "The ideal field comes from the path's steepest slope of the energy against the polarisation, with the whole crystal turning over at once. Real crystals switch at far lower fields, by moving the walls between domains, if they don't break down first.", "The search went on to far references, which take a large shear, or a shift of over 1.2 Å for some atom or 0.56 Å as a root mean square.", "References were sought only in the crystal's primitive cell. An antipolar order that needs a larger cell wasn't tried, and could lie far lower, even below the crystal.", "Where a cation has a lone pair, as Pb, Bi and Sn can, r²SCAN can greatly overstate the polar distortion, as it did in PbTiO₃ and Sn₂P₂S₆.", "The values leave out spin–orbit coupling.", "The remaining notes are on the crystal's structure and ground state.", "The gap of an oxide of Zn, Cd, In or tetravalent Sn in r²SCAN is often half the real one."], "structure": {"cell": {"a": 5.796, "b": 7.876, "c": 5.824, "beta": 90.27}, "sites": [["Sr", "1a", 0, 0, 0], ["Sr", "1a", 0.4947, 0, 0.5038], ["Sr", "1b", 0.5007, 0.5, 0.5618], ["Sr", "1b", 0.9846, 0.5, 0.0569], ["Sn", "2c", 0.4938, 0.2506, 0.0311], ["Sn", "2c", 0.997, 0.26, 0.5311], ["O", "1a", 0.5684, 0, 0.0539], ["O", "1a", 0.9301, 0, 0.5417], ["O", "1b", 0.4169, 0.5, 0.0055], ["O", "2c", 0.2144, 0.2208, 0.2479], ["O", "2c", 0.2789, 0.213, 0.7504], ["O", "2c", 0.7117, 0.2925, 0.3091], ["O", "2c", 0.772, 0.2866, 0.8119]], "relaxed_in": "r²SCAN", "starting_structure": "a calculated one from the Open Quantum Materials Database"}, "values": {"spontaneous_polarisation_μC_per_cm2": 2.7, "switching_barrier_upper_bound_meV_per_atom": 18.1, "polar_well_depth_upper_bound_meV_per_atom": 18.1, "ideal_switching_field_upper_bound_MV_per_cm": 118, "its_components_along_the_axes_μC_per_cm2": {"a": 2.7, "c": 0.1}, "quanta_between_branches_μC_per_cm2": {"a": 34.9, "c": 35.1}, "shifts_along_the_polarisation_Å": {"Sr1": 0.06, "Sr2": 0.03, "Sr3": 0.08, "Sr4": -0.02, "Sn1": 0.03, "Sn2": 0.05, "O1": 0.47, "O2": -0.33, "O3": -0.42, "O4": 0.12, "O5": -0.03, "O6": 0.11, "O7": -0.06}, "reference_band_gap_eV": 0.32, "reference_energy_above_the_crystal_meV_per_atom": 18.1, "reference_structure": {"space_group": "P4/m", "cell": {"a": 5.781, "c": 7.994}, "sites": [["Sr", "2e", 0, 0.5, 0], ["Sr", "2f", 0, 0.5, 0.5], ["Sn", "2g", 0, 0, 0.2509], ["Sn", "2h", 0.5, 0.5, 0.2609], ["O", "1a", 0, 0, 0], ["O", "1b", 0, 0, 0.5], ["O", "1c", 0.5, 0.5, 0], ["O", "8l", 0.2038, 0.2934, 0.2538]]}}, "ground_state": {"method": "r²SCAN", "program": "dft", "energy_above_hull_meV_per_atom": 84, "magnetic_order": "none"}, "notes_on_the_results": {"notes": ["The path has a gap at every point that was calculated.", "Another reference, in space group C2/m, lies 172 meV per atom above the crystal. It gives no polarisation, since it has no gap, or one under 0.15 eV, in r²SCAN (whose gaps are usually too narrow).", "A far one, in space group Cmmm, lies 178 meV per atom above the crystal. It gives no polarisation, since it has no gap, or one under 0.15 eV, in r²SCAN (whose gaps are usually too narrow)."]}, "run_times": {"this_property": ["r²SCAN relaxation, 7 runs (19 atoms): from 15 s (72 k-points, 7 steps) to 53 s (150 k-points, 7 steps) on 16 vCPUs (Intel Xeon), summing to 3.8 min.", "r²SCAN single point (19 atoms, 150 k-points): 17 s on 4 vCPUs (Intel Xeon).", "r²SCAN single point with band energies (19 atoms, 96 k-points, bands at 100 k-points): 13 s on 16 vCPUs (Intel Xeon).", "r²SCAN single point with band energies (19 atoms, 96 k-points, bands at 23 k-points): 38 s on 4 vCPUs (Intel Xeon).", "r²SCAN single point with Berry-phase polarisation (19 atoms, 180 k-points): 29 s on 4 vCPUs (Intel Xeon).", "r²SCAN single point with Berry-phase polarisation, 5 runs (19 atoms, 180 k-points): 14 to 37 s each on 16 vCPUs, summing to 2.4 min.", "Together these used 1.8 vCPU-hours."]}}